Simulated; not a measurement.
{"material": "amorphous Hf₅₆Sc₄₄ oxide", "nominal_atomic_percent": {"Hf": 20.14, "O": 64.03, "Sc": 15.83}, "how_its_cells_were_made": "The learned potential PET-MAD-S 1.6 cooled 6 melts of about 101 atoms (starting temperature 3900 to 4500 K) at 86 to 300 K/ps, with its pressure corrected to DFT's, to 45% of their starting temperature, and then to 300 K in a few ps. VASP, in r²SCAN+rVV10 without spin, then relaxed each glass's atoms and volume at 0 K. Springs kept the hot anions from pairing. So fast a quench leaves more disorder than a real glass has, and the composition may really crystallise or unmix.", "cell": "Number 6 of 6. One cell's values scatter about the glass's.", "atoms_in_the_cell": {"Hf": 21, "O": 66, "Sc": 16}, "structure": {"method": "A learned potential's quench, last relaxed in r²SCAN+rVV10 by our DFT code.", "cubic_cell_side_angstrom": 10.745, "positions_angstrom": {"Hf": [[6.06, 0.75, 7.67], [6.36, 6.23, 10.31], [6.39, 3.24, 5.47], [1.33, 4.78, 5.84], [1.43, 8.36, 0.31], [8.39, 1.74, 2.1], [6.77, 7.45, 4.4], [0.58, 1.78, 6.95], [0.77, 4.39, 1.91], [3.81, 3.82, 7.56], [7.86, 3.45, 9.97], [4.71, 9.05, 9.8], [6.38, 10.72, 4.16], [10.61, 7.87, 7.77], [1.03, 9.64, 5.47], [8.09, 8.96, 9.38], [10.26, 0.4, 10.38], [3.49, 4.18, 10.72], [8.78, 10.71, 5.97], [0.47, 3.72, 9.56], [3.63, 9.59, 6.73]], "O": [[9.98, 9.13, 6.32], [4.1, 10.55, 0.63], [2.36, 5.63, 1.61], [7.8, 5.66, 3.33], [5.25, 10.38, 6.03], [0.58, 1.68, 9.14], [10.32, 4.87, 0.38], [7.08, 5.06, 8.8], [2.91, 9.43, 4.75], [7.4, 6.65, 6.13], [7.41, 9.25, 5.12], [3.05, 3.56, 5.54], [9.5, 1.27, 7.28], [5.04, 5.21, 0.87], [8.82, 7.28, 8.4], [0.93, 7.41, 9.4], [7.52, 2.97, 3.6], [4.08, 8.11, 8.02], [5.24, 6.31, 3.26], [2.03, 0.29, 6.78], [4.41, 10.61, 8.47], [5.16, 2.42, 6.92], [5.11, 3.84, 3.93], [1.71, 8.37, 6.92], [6.64, 1.97, 9.3], [9.92, 3.07, 2.68], [0.26, 8.85, 3.81], [1.34, 10.31, 0.09], [9.16, 2.09, 0.07], [8.12, 8.17, 2.73], [3.23, 7.74, 10.44], [5.34, 4.82, 6.42], [10.64, 7.8, 1.47], [8.77, 9.93, 0.53], [4.08, 2.55, 1.31], [1.59, 3.04, 0.5], [4.63, 0.91, 3.8], [7.11, 1.29, 5.78], [2.26, 0.81, 2.64], [2.16, 6.07, 4.46], [4.49, 5.46, 9.07], [9.41, 3.93, 8.69], [6.72, 0.42, 2.01], [8.09, 4.09, 5.95], [7.64, 5.06, 0.67], [2.02, 5.01, 9.6], [7.62, 10.19, 7.74], [7.89, 7.54, 0.2], [6.89, 2.78, 1.06], [2.92, 5.65, 6.93], [4.98, 7.41, 5.56], [3.77, 2.79, 9.36], [5.45, 7.85, 0.7], [6.28, 7.83, 8.96], [2.57, 8.31, 2.15], [6.44, 10.08, 10.26], [10.47, 5.66, 3.17], [0.06, 0.65, 5.12], [1.74, 3.26, 3.26], [10.04, 9.59, 9.06], [8.55, 0.32, 3.73], [10.33, 0.64, 1.85], [5.54, 9.1, 3.18], [0.03, 3.29, 5.37], [1.47, 3.54, 7.61], [10.62, 6.0, 6.78]], "Sc": [[3.6, 2.55, 3.48], [0.52, 1.68, 3.42], [6.86, 9.12, 1.41], [4.04, 6.88, 1.76], [5.69, 6.69, 7.27], [9.64, 9.5, 2.5], [9.12, 4.24, 4.21], [1.14, 7.19, 3.18], [6.39, 4.48, 2.4], [2.59, 1.18, 0.67], [5.69, 1.25, 0.39], [8.63, 5.44, 7.42], [3.61, 10.01, 2.98], [8.96, 6.42, 1.6], [4.12, 5.61, 4.91], [2.72, 6.69, 8.64]]}}, "density": {"method": "The volume that VASP's r²SCAN+rVV10 gave after the learned potential's quench.", "known_error": "It was 4% from the measured density (root mean square) in 45 oxide glasses and dense films.", "g_per_cm3": 7.39}, "thermal_conductivity": {"method": "Calculated by the harmonic theory of Allen and Feldman, in r²SCAN+rVV10 without spin, by our plane-wave PAW DFT code. That relaxed the cell's atoms again at its volume, to 0.003 eV/Å, and found its force constants by perturbation theory, at 500 eV and Γ. They were interpolated to 4×4×4 wavevectors, with the long-ranged forces of the Born charges. A mode's diffusivity sums its couplings to the others by the heat flux, and we gave that sum's delta function a Gaussian's standard deviation of 1.1 meV, which is four spacings of the lower half of the modes. The modes have Bose–Einstein statistics, and the structure is frozen at every temperature. Anharmonicity, the long free paths of sound waves, any electrons' heat and a film's interfaces are left out.", "known_error": "It usually reads low, and it failed its check on films. For about 55 bulk oxide glasses at room temperature, it gave a median 0.8 of the measured value, and 0.65 to 1.1 for eight in ten. About a quarter of those were measured as diffusivities, which we multiplied by our own heat capacities. For 19 oxide and nitride films the median was 0.8 too, but that range was 0.5 to 1.6, and it predicted the changes between one laboratory's films no better than assuming none. In–Zn and In–Ga–Zn oxides read 0.45 to 0.75, and no oxide of Hf or Zr could be checked. Other temperatures are nearly unchecked, and the cold values can be much lower still, as Si₃N₄'s was at 100 K.", "at_300_k_w_per_m_k": 0.922, "along_x_y_and_z_at_300_k_w_per_m_k": [0.993, 0.906, 0.867], "by_temperature_w_per_m_k": {"100 K": 0.413, "150 K": 0.603, "200 K": 0.747, "250 K": 0.85, "300 K": 0.922, "400 K": 1.01, "500 K": 1.06, "600 K": 1.09}}, "dielectric_response": {"method": "Perturbation theory in r²SCAN+rVV10 by our DFT code, on a shifted 2×2×2 mesh, with the ions' part from the harmonic modes at Γ. One soft mode can dominate that part in a cell.", "known_error": "These weren't themselves checked against measurements. In 356 oxide cells both constants were a median 2% above those of a method in VASP, whose static constant erred by about 25% against measured oxides. That one was 1.6 to 1.8 times too high for five of nine films with much La or Zr, and only 0.4 to 0.6 of the four highest measured constants, those of Nb₂O₅, SrTa₂O₆, LaLuO₃ and a bismuth borate.", "electronic_dielectric_constant": 4.4, "static_dielectric_constant": 22.0, "mean_born_charges_e": {"Hf": 4.92, "O": -2.49, "Sc": 3.82}}, "notes_on_the_results": {"remarks": ["2 of the 6 melts showed Bragg peaks at first, and ended amorphous only when cooled again, faster."]}, "run_times": ["r²SCAN+rVV10 relaxation, perturbation theory with a field and Allen–Feldman sums in our DFT code (103 atoms): 921 s on 16 vCPUs (AMD EPYC)."]}